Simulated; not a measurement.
{"formula": "C13H14N2O3S", "space_group": "P-1", "property": "effective masses", "method": {"name": "r²SCAN+rVV10 without spin–orbit coupling or phonons, as the bare bands' conductivity masses, averaged over each edge's carriers at 300 K", "program": "The DFT code and BoltzTraP2 26.3.1"}, "notes": ["A carrier's mass is the harmonic mean over directions.", "The distance to the next band is the least at one k-point, among the states within 0.1 eV of the edge.", "Values are capped at 50 mₑ. A heavier mass is only rough, and the interpolation's noise can make it far too light.", "Coordinates of k are in the reciprocal axes of the conventional cell.", "The remaining notes are on the crystal's structure and ground state.", "In a crystal of molecules, the gap in r²SCAN+rVV10 was typically 35 to 45% narrower than by G₀W₀ in our tests."], "values": {"electron_mass_mₑ": 4.5, "electron_masses_by_direction_mₑ": {"at 16° from the normal to the ac plane": 2.6, "at 16° from a": 3.8, "normal to the ab plane": "over 50"}, "electron_density_of_states_mass_mₑ": 4.1, "effective_density_of_conduction_states_at_300_K_per_cm3": 2.1e+20, "conduction_bottom_at": "zone-boundary point k = (0.5, 0.5, 0.5)", "distance_to_the_next_conduction_band_eV": 0.26, "hole_mass_mₑ": 5.4, "hole_masses_by_direction_mₑ": {"at 12° from [1−10]": 3.0, "at 15° from the normal to the ab plane": 5.6, "at 8° from [110]": 26}, "hole_density_of_states_mass_mₑ": 7.5, "effective_density_of_valence_states_at_300_K_per_cm3": 5.2e+20, "valence_top_at": "near k = (0.34, 0.21, −0.42)", "distance_to_the_next_valence_band_eV": 0.07}, "structure": {"cell": {"a": 7.288, "b": 7.483, "c": 11.061, "alpha": 87.57, "beta": 86.33, "gamma": 88.66}, "sites": [["C", "2i", 0.0136, 0.1527, 0.1292], ["C", "2i", 0.0276, 0.9819, 0.1808], ["C", "2i", 0.0934, 0.7021, 0.4405], ["C", "2i", 0.0788, 0.2864, 0.6005], ["C", "2i", 0.1066, 0.3073, 0.7338], ["C", "2i", 0.1258, 0.1262, 0.7995], ["C", "2i", 0.1502, 0.7311, 0.5653], ["C", "2i", 0.1573, 0.7812, 0.9043], ["C", "2i", 0.2195, 0.5951, 0.2473], ["C", "2i", 0.2471, 0.2482, 0.5275], ["C", "2i", 0.294, 0.0615, 0.8379], ["C", "2i", 0.3106, 0.89, 0.8906], ["C", "2i", 0.392, 0.1335, 0.3507], ["H", "2i", 0.0318, 0.5471, 0.1277], ["H", "2i", 0.0447, 0.6915, 0.6342], ["H", "2i", 0.1336, 0.236, 0.1137], ["H", "2i", 0.161, 0.9309, 0.2055], ["H", "2i", 0.1741, 0.8732, 0.5764], ["H", "2i", 0.2307, 0.3834, 0.7434], ["H", "2i", 0.2737, 0.5866, 0.9975], ["H", "2i", 0.2775, 0.6564, 0.5805], ["H", "2i", 0.3695, 0.6603, 0.3877], ["H", "2i", 0.3491, 0.0967, 0.2633], ["H", "2i", 0.4131, 0.1465, 0.8262], ["H", "2i", 0.4418, 0.8389, 0.9199], ["H", "2i", 0.4638, 0.0217, 0.3947], ["H", "2i", 0.4795, 0.2493, 0.3385], ["O", "2i", 0.1657, 0.6092, 0.9485], ["O", "2i", 0.2243, 0.1769, 0.4205], ["O", "2i", 0.4006, 0.2741, 0.5622], ["N", "2i", 0.0489, 0.5901, 0.212], ["N", "2i", 0.2389, 0.6561, 0.3604], ["S", "2i", 0.4071, 0.5276, 0.1622]], "relaxed_in": "r²SCAN+rVV10", "starting_structure": "a measured one from the Crystallography Open Database"}, "ground_state": {"method": "r²SCAN+rVV10", "program": "dft", "energy_above_hull_meV_per_atom": 189, "magnetic_order": "none"}, "notes_on_the_results": {"notes": ["Electrons, whose edge lies at the zone-boundary point k = (0.5, 0.5, 0.5): 2.61 mₑ at 16° from the normal to the ac plane, 3.78 at 16° from a and 58 normal to the ab plane, with a harmonic mean of 4.51. Their density-of-states mass, with all bands and valleys, is 4.12 mₑ. At the edge's own wavevector, the next band lies 0.47 eV higher. Among the states within 0.1 eV of the edge, that vertical distance falls to about 0.26 eV.", "The remaining notes are on the crystal's structure and ground state.", "Its volume ends 6% smaller than in the measured structure from which it began. The calculation leaves out thermal and zero-point expansion."], "on_the_method": {"known_error": "We have no test on crystals of molecules or on bands as narrow as its electrons' and holes', whose masses depend strongly on the functional, and whose real carriers often hop as small polarons."}}, "run_times": {"this_property": ["r²SCAN+rVV10 single point with band energies, 6 runs (66 atoms, 18 k-points): from 8 s (bands at 1 k-point) to 76 s (bands at 320 k-points) on 16 vCPUs (Intel Xeon), summing to 4.3 min.", "BoltzTraP2, band interpolation and Boltzmann transport (66 atoms, 6 bands, 366 irreducible k-points): 4 s on 4 vCPUs (AMD EPYC).", "Together these used 70 vCPU-minutes."]}}